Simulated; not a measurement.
{"material": "amorphous Zr₅₄Ta₄₆ oxide", "family": "optical oxide films and glasses", "design": {"base": "Ta", "second": "Zr", "second_percent": 54, "third": null, "third_percent": 0, "fourth": null, "fourth_percent": 0}, "nominal_atomic_percent": {"O": 69.04, "Ta": 14.24, "Zr": 16.72}, "method": "One cell of this glass, which learned potentials quenched from the melt and DFT then relaxed. One cell's values scatter about the glass's. Springs kept the hot anions from pairing. So fast a quench leaves more disorder than a real glass has, and the composition may really crystallise or unmix. VASP then calculated the cells in r²SCAN+rVV10 at one k-point, without spin. A cell counts as relaxed if no force is over 0.15 eV/Å. A learned potential proposes how the ions follow a strain or a field, and directions in which it slides are pinned. That can leave one cell's modulus a fifth too high. The moduli are Voigt's averages, an upper bound. Neighbours are counted within 1.32 times the cation's usual distance to its three nearest anions, and their means are over the cations. The mean bond length averages each kind of bond's median. The formation energy is from the elements' crystals and molecules, whose runs had their own cutoff and k-meshes, with no correction. The electrons' responses are plain r²SCAN's. The spectrum is of independent electrons on a finer mesh, with the empty bands raised by HSE06's shift. Tauc's line is fitted where α is 30,000 to 200,000 per cm, and no gap is given where it ends well below the cells' lowest transitions. The index is at 633 nm, from ε∞ in a finite field, with that spectrum's dispersion.", "check_against_measurements": {"summary": "Against measurements on dense films and bulk glasses of oxides and oxynitrides, this method's mean error, and its root-mean-square error in a change, were: density 1% low and 5% (45 cases); Young's modulus 18% low and 21% (29 cases); index 1% high and 3% (34 cases); dielectric constant κ 3% low and 37% (76 cases); Tauc gap 13% low and 23% (31 cases, and 1 with no value). Over amorphous materials of all sorts, they were 1% high and 2% for 50 bond lengths, and 1% high and 13% for 53 coordination numbers. No formation energy or thermal conductivity was compared.", "properties": {"density": {"bar": "met", "least_change_taken_as_resolved": "12%"}, "Young's modulus": {"bar": "missed, with an error in a change of 21% (23% among films), against a bar of 11% and 64% for predicting no change", "least_change_taken_as_resolved": "26%"}, "refractive index": {"bar": "missed, with an error in a change of 4.1% among films, against a bar of 3.5% and 19% for predicting no change", "least_change_taken_as_resolved": "7%"}, "dielectric constant κ": {"bar": "missed, with an error in a change of 37% (45% among films), against a bar of 15% and 90% for predicting no change", "least_change_taken_as_resolved": "57%"}, "Tauc gap": {"bar": "missed, with an error in a change of 23%, against a bar of 9% and 39% for predicting no change", "least_change_taken_as_resolved": "26%"}, "mean bond length": {"bar": "missed, with an error in a change of 2.7% among films, against a bar of 2% and 22% for predicting no change", "least_change_taken_as_resolved": "4%"}, "mean coordination number": {"bar": "missed, with an error in a change of 13% (15% among films), against a bar of 10% and 69% for predicting no change", "least_change_taken_as_resolved": "17%"}}}, "known_limit": "In the comparison with measurements, five of nine films with much La or Zr had a calculated κ of 1.6 to 1.8 times the measured one, though two of LaLuO₃ had a third too little. So a rise in κ that comes from adding either may not be real.", "atoms_in_the_cell": {"O": 69, "Ta": 14, "Zr": 17}, "density_g_per_cm3": 6.355, "mean_coordination": 6.032, "mean_bond_length_angstrom": 2.056, "formation_energy_ev_per_atom": -3.328, "failures": ["It gave no elastic constants. They came out unstable, which this method's noise can cause."], "structure_from_the_learned_potential": {"cubic_cell_side_angstrom": 11.124, "positions_angstrom": {"O": [[4.092, 3.301, 2.847], [4.77, 7.311, 6.716], [3.863, 0.429, 1.97], [7.555, 0.572, 5.531], [5.172, 0.688, 4.164], [6.988, 4.554, 8.545], [4.029, 10.472, 6.285], [3.122, 2.535, 0.148], [3.716, 5.661, 1.143], [8.039, 6.792, 2.303], [3.769, 2.797, 5.205], [3.197, 9.568, 11.089], [6.362, 4.529, 1.262], [8.633, 5.292, 4.392], [9.117, 4.094, 9.974], [1.43, 1.653, 5.131], [9.325, 7.472, 8.608], [2.305, 10.447, 3.861], [5.437, 1.575, 6.934], [1.057, 6.763, 7.689], [5.85, 7.536, 0.386], [10.689, 6.158, 1.622], [7.85, 3.017, 6.585], [3.083, 8.796, 8.555], [2.626, 4.707, 7.118], [9.895, 8.578, 3.443], [1.628, 3.786, 9.421], [5.645, 10.66, 0.285], [11.071, 5.912, 10.286], [2.226, 8.251, 5.679], [6.898, 0.948, 2.151], [9.722, 8.522, 0.724], [9.542, 5.113, 7.445], [0.689, 0.959, 9.0], [10.726, 7.957, 5.842], [5.691, 5.839, 3.583], [0.416, 8.87, 9.869], [0.923, 7.121, 3.867], [2.113, 7.033, 10.695], [1.801, 0.357, 0.168], [11.071, 3.201, 0.621], [9.116, 0.237, 3.348], [3.642, 0.424, 9.338], [3.085, 5.5, 4.575], [0.166, 10.474, 2.49], [1.056, 10.149, 7.5], [10.586, 2.298, 6.812], [5.198, 4.529, 6.225], [6.453, 9.706, 7.371], [4.102, 8.909, 2.253], [9.247, 9.797, 7.768], [9.12, 0.186, 0.598], [11.03, 10.905, 5.358], [3.995, 5.977, 9.296], [7.504, 9.409, 1.917], [9.57, 2.561, 4.166], [8.83, 4.17, 1.854], [1.505, 1.677, 2.611], [11.092, 5.073, 5.06], [7.635, 9.233, 10.226], [4.843, 3.439, 8.537], [1.41, 8.322, 1.555], [6.092, 9.52, 4.465], [6.993, 6.991, 8.358], [5.538, 2.06, 0.026], [8.435, 6.335, 10.838], [2.436, 1.741, 7.377], [6.668, 3.464, 3.877], [7.37, 1.478, 9.236]], "Ta": [[7.296, 5.008, 2.846], [8.56, 5.636, 8.906], [4.087, 0.765, 11.092], [4.599, 4.518, 4.368], [3.607, 8.746, 6.818], [7.8, 8.85, 8.425], [7.65, 7.792, 0.677], [9.955, 4.658, 0.45], [0.711, 0.952, 6.881], [3.636, 3.098, 7.087], [0.317, 7.56, 0.197], [6.652, 2.613, 7.952], [5.919, 10.82, 5.802], [9.395, 10.063, 1.992]], "Zr": [[11.061, 1.163, 3.756], [3.822, 7.625, 0.685], [3.09, 1.398, 3.817], [2.209, 10.197, 1.799], [1.203, 2.243, 10.521], [7.67, 1.67, 3.905], [1.967, 5.684, 9.129], [10.107, 6.565, 3.58], [1.955, 10.318, 9.465], [1.482, 6.198, 5.666], [7.205, 0.724, 0.079], [5.335, 5.759, 7.923], [4.494, 3.897, 0.978], [5.574, 10.33, 2.636], [0.607, 9.132, 4.41], [10.89, 8.505, 7.722], [9.567, 3.877, 5.828]]}}, "structure_relaxed_by_dft": {"cubic_cell_side_angstrom": 11.068, "positions_angstrom": {"O": [[4.082, 3.27, 2.826], [4.719, 7.202, 6.674], [3.87, 0.429, 1.948], [7.512, 0.589, 5.554], [5.229, 0.738, 4.123], [6.965, 4.526, 8.556], [3.955, 10.484, 6.192], [3.113, 2.505, 0.106], [3.707, 5.611, 1.158], [7.986, 6.809, 2.314], [3.734, 2.781, 5.197], [3.166, 9.503, 11.002], [6.338, 4.528, 1.251], [8.576, 5.299, 4.401], [9.091, 4.04, 9.944], [1.434, 1.614, 5.107], [9.25, 7.47, 8.61], [2.338, 10.371, 3.819], [5.368, 1.593, 6.943], [1.044, 6.727, 7.651], [5.855, 7.495, 0.313], [10.637, 6.162, 1.623], [7.788, 3.025, 6.561], [3.076, 8.741, 8.484], [2.729, 4.731, 7.17], [9.883, 8.572, 3.395], [1.574, 3.77, 9.393], [5.592, 10.544, 0.283], [10.979, 5.892, 10.205], [2.217, 8.227, 5.678], [6.872, 0.93, 2.091], [9.647, 8.512, 0.697], [9.509, 5.109, 7.417], [0.637, 0.933, 8.957], [10.645, 7.821, 5.748], [5.664, 5.859, 3.606], [0.386, 8.811, 9.781], [0.967, 7.073, 3.835], [2.072, 6.992, 10.676], [1.806, 0.354, 0.144], [11.043, 3.193, 0.697], [9.051, 0.248, 3.364], [3.628, 0.387, 9.234], [3.091, 5.443, 4.581], [0.186, 10.494, 2.463], [1.017, 10.073, 7.448], [10.484, 2.266, 6.754], [5.22, 4.448, 6.233], [6.263, 9.599, 7.337], [4.101, 8.836, 2.19], [9.119, 9.713, 7.59], [9.135, 0.213, 0.591], [10.981, 10.82, 5.303], [3.997, 5.992, 9.375], [7.472, 9.396, 1.889], [9.471, 2.572, 4.137], [8.796, 4.181, 1.897], [1.514, 1.694, 2.593], [11.067, 5.022, 5.029], [7.594, 9.296, 10.154], [4.837, 3.439, 8.573], [1.323, 8.33, 1.584], [6.037, 9.458, 4.447], [6.94, 6.947, 8.343], [5.547, 1.997, 11.037], [8.418, 6.289, 10.827], [2.366, 1.774, 7.372], [6.608, 3.473, 3.871], [7.395, 1.405, 9.158]], "Ta": [[7.244, 5.029, 2.839], [8.54, 5.607, 8.897], [4.079, 0.721, 10.987], [4.622, 4.468, 4.368], [3.653, 8.723, 6.763], [7.7, 8.807, 8.364], [7.641, 7.782, 0.676], [9.916, 4.64, 0.479], [0.677, 0.934, 6.854], [3.666, 3.04, 7.092], [0.284, 7.527, 0.203], [6.64, 2.608, 7.955], [5.871, 10.785, 5.771], [9.384, 10.042, 2.01]], "Zr": [[10.991, 1.21, 3.742], [3.841, 7.54, 0.614], [3.09, 1.407, 3.789], [2.22, 10.145, 1.757], [1.165, 2.225, 10.488], [7.56, 1.649, 3.872], [1.962, 5.655, 9.092], [10.075, 6.554, 3.628], [1.907, 10.235, 9.398], [1.514, 6.162, 5.644], [7.213, 0.611, 0.019], [5.274, 5.705, 7.934], [4.482, 3.847, 0.941], [5.55, 10.259, 2.598], [0.672, 9.098, 4.334], [10.783, 8.435, 7.622], [9.498, 3.881, 5.786]]}}, "run_times": ["melt and quench on the learned potential PET-MAD-S 1.6 (with VASP's single points, to correct its pressure), 6 runs (97 to 100 atoms): 4,571 to 6,487 s each on 4 vCPUs (AMD EPYC, Intel Xeon).", "r²SCAN+rVV10 relaxation in VASP, 6 runs (97 to 100 atoms): 451 to 1,132 s each on 16 vCPUs (AMD EPYC, Intel Xeon).", "r²SCAN response to a field in VASP, 4 runs (97 to 100 atoms): 1,286 to 4,503 s each on 16 vCPUs (AMD EPYC, Intel Xeon).", "r²SCAN+rVV10 force constants in VASP, 4 runs (97 to 100 atoms): 523 to 676 s each on 16 vCPUs (AMD EPYC, Intel Xeon).", "r²SCAN+rVV10 elastic constants in VASP, 5 runs (97 to 100 atoms): 746 to 2,002 s each on 16 vCPUs (AMD EPYC, Intel Xeon).", "HSE06 levels in VASP, 4 runs (97 to 100 atoms): 162 to 438 s each on 16 vCPUs (AMD EPYC, Intel Xeon).", "r²SCAN optical spectrum in VASP, 4 runs (97 to 100 atoms): 842 to 1,403 s each on 16 vCPUs (AMD EPYC, Intel Xeon).", "r²SCAN response to a field in VASP (again, by damped steps, as the Born charges had missed their sum rule) (100 atoms): 2,277 s on 16 vCPUs (Intel Xeon).", "r²SCAN+rVV10 elastic constants in VASP, with no result: 1,248 s on 16 vCPUs (AMD EPYC)."]}